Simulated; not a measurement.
{"formula": "HgTe", "space_group": "F-43m", "property": "the optical frequencies, with the atoms that move in each", "method": {"name": "lattice dynamics at Γ, starting from the crystal as relaxed in r²SCAN0", "program": "our DFT code", "run_in": "r²SCAN0", "as_run": ["Our DFT code calculated the vibrations at Γ by perturbation theory in r²SCAN0, for the relaxed crystal."], "in_general": "The harmonic frequencies at the zone centre of the primitive cell are calculated in the ground state's own method and magnetic order, for a metal or an insulator. They leave out the longitudinal shift, anharmonicity and the rest of the zone, so they can't show that a crystal is stable. Against 15 or more crystals' measurements, r²SCAN's and HSE06's highest frequency was typically 2 or 3% off, more if soft. Our DFT code gives the force constants, or VASP the forces on displaced atoms, from which our own scripts take them. The scripts impose the crystal's symmetry and the acoustic sum rule, and find the modes."}, "notes": ["Our DFT code calculated the vibrations at Γ by perturbation theory in r²SCAN0, for the relaxed crystal."], "values": {"lowest_optical_vibration_at_Γ_in_cm⁻¹": 105, "highest_vibration_at_Γ_without_the_longitudinal_shift_in_cm⁻¹": 105}, "structure": {"cell": {"a": 6.519}, "sites": [["Hg", "4a", 0, 0, 0], ["Te", "4c", 0.25, 0.25, 0.25]], "relaxed_in": "r²SCAN0", "starting_structure": "a measured one from the Crystallography Open Database"}, "notes_on_the_results": {"notes": ["Optical vibrations at Γ in cm⁻¹: 105 (×3). Its kinetic energy is 61% Te and 39% Hg.", "Each element's frequency in cm⁻¹, if one of its atoms moved in every primitive cell, all in step, with the other atoms held, as a root mean square over sites and directions: Hg 65 and Te 82. The root mean square of all the frequencies at Γ, with the three acoustic ones as zero, is 74 cm⁻¹."]}, "run_times": {"this_calculation": ["Our DFT code, r²SCAN0 DFPT Γ-point phonons with their ground state (2 atoms, 8×8×8 k-mesh): 1.7 min on 32 vCPUs (Intel Xeon)."]}}